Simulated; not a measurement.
{"formula": "NiGeTaO6", "space_group": "P4_2nm", "property": "electric field gradients and quadrupole couplings", "method": {"name": "r²SCAN+U (U = 2.4 eV on Ni)", "program": "our DFT code", "known_error": "In our tests on 74 crystals, none a known magnet or with a U, 83 quadrupole couplings lay typically 10% from the measured ones, but small ones can be far off, and in four salts with nearly degenerate d orbitals Fe's Mössbauer splittings were mostly 1.6 to 3 times too large."}, "notes": ["The gradients are for atoms at rest. Vzz is the tensor's principal value of largest size. A coupling is the size of eQVzz/h, for the isotope's tabulated quadrupole moment Q (Stone, IAEA, INDC(NDS)-0833, 2021). A site's number counts its element's sites in the structure's order.", "Spin–orbit coupling is left out, which can move the gradients at and beside Ta. In our tests it moved some heavy elements' by next to nothing, and Bi's in Bi₂Se₃ by over half.", "The gradient at Ni is less sure than the known error says. In our repeats of gradients over 0.3 × 10²¹ V/m² that passed our other checks, our DFT code's and VASP's sizes differed by over a quarter at 17 of 48 sites of Ni and 12 of 44 of Ir, against 4% of all others.", "The remaining notes are on the crystal's structure and ground state.", "In our tests on oxides, the gap in r²SCAN with a U missed measured ones by 0.5 eV on average, and was about as often too wide as too narrow.", "r²SCAN+U can choose the wrong magnetic order, or give one to a crystal that really has none."], "caution": "Some of these results are doubtful; see the notes after them.", "structure": {"cell": {"a": 4.573, "c": 8.815}, "sites": [["Ni", "2a", 0, 0, 0], ["Ge", "2a", 0, 0, 0.3324], ["Ta", "2a", 0, 0, 0.6689], ["O", "4c", 0.1914, 0.1914, 0.4928], ["O", "4c", 0.1887, 0.1887, 0.1703], ["O", "4c", 0.2046, 0.2046, 0.8304]], "relaxed_in": "r²SCAN+U (U = 2.4 eV on Ni)", "starting_structure": "a calculated one from the Alexandria database"}, "values": {"sites": {"Ni": {"Vzz_1e21_V_per_m2": 7.88, "asymmetry": 0.16, "isotope": "61Ni", "quadrupole_coupling_size_MHz": 30.9, "highest_NQR_line_MHz": 15.5}, "Ge": {"Vzz_1e21_V_per_m2": -3.54, "asymmetry": 0.94, "isotope": "73Ge", "quadrupole_coupling_size_MHz": 16.8, "highest_NQR_line_MHz": 2.58}, "Ta": {"Vzz_1e21_V_per_m2": -21.3, "asymmetry": 0.06, "isotope": "181Ta", "quadrupole_coupling_size_MHz": 1634, "highest_NQR_line_MHz": 350}, "O1": {"Vzz_1e21_V_per_m2": 8.22, "asymmetry": 0.8, "isotope": "17O", "quadrupole_coupling_size_MHz": 5.09, "highest_NQR_line_MHz": 1.39}, "O2": {"Vzz_1e21_V_per_m2": -11.3, "asymmetry": 0.64, "Vzz_axis": "at right angles to c", "isotope": "17O", "quadrupole_coupling_size_MHz": 6.98, "highest_NQR_line_MHz": 1.96}, "O3": {"Vzz_1e21_V_per_m2": 10.3, "asymmetry": 0.81, "isotope": "17O", "quadrupole_coupling_size_MHz": 6.36, "highest_NQR_line_MHz": 1.74}}}, "ground_state": {"method": "r²SCAN+U", "program": "our DFT code", "energy_above_hull_meV_per_atom": 99, "magnetic_order": "ferromagnetic"}, "notes_on_the_results": {"notes": ["By Löwdin's projections, O1's p orbital along the axis of Vzz holds 1.56 electrons, and the two across it 1.73 each on average; O2's p orbital along the axis of Vzz holds 1.84 electrons, and the two across it 1.58 each on average; O3's p orbital along the axis of Vzz holds 1.52 electrons, and the two across it 1.73 each on average. These counts move charge from anions to cations, so they compare only between sites with like neighbours, and to about 0.03 electron. In our tests such counts followed large changes of a gradient, but not always those of about 10%.", "The gradients are those of the magnetic state, whose order, uneven filling of the orbitals or slight distortion can give a site a gradient or an asymmetry that the structure's symmetry forbids. Where it makes a site's atoms differ, the largest is given. Vzz runs from −11.3 to −8.0 at O2 and from +7.6 to +10.3 at O3. An NQR line leaves out the hyperfine field of that order, which would split it.", "Where the asymmetry is near 1, Vzz's sign and axis say little.", "The remaining notes are on the crystal's structure and ground state.", "A distortion to a lower symmetry strains the crystal by up to 1.1% and shifts atoms by up to 0.07 Å, which is averaged out in the structure that is given.", "The electrons with a U may settle in several states, and this is the lowest that a search found in this cell."]}, "run_times": {"this_property": ["Our DFT code, r²SCAN+U single point with electric field gradients (36 atoms, 96 k-points, spin-polarised): 2.6 min on 16 vCPUs (AMD EPYC).", "Our DFT code, r²SCAN+U single point (36 atoms, 96 k-points, spin-polarised): 2.9 min on 16 vCPUs (AMD EPYC).", "Together these used 89 vCPU-minutes."]}}